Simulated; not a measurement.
{"formula": "C10H32CuN2O14P4", "space_group": "P-1", "property": "orbital make-up of the electronic states", "method": {"name": "r²SCAN+rVV10, with Löwdin's projections of the states", "program": "our DFT code", "known_error": "In our tests on 61 crystals, our DFT code and VASP agreed within 0.05 eV on a centre and 1 point on a share nine times in ten, but another choice of orbitals often changes a share by 10 to 60% of itself, and typically moves a centre by 0.1 eV, or by 0.3 for an early metal's d and 0.7 for a metal's p."}, "notes": ["Our DFT code projects the states on free atoms' orbitals, made orthogonal by Löwdin's method, and our own script averages over energy, so counts and shares are approximate.", "A shell's centre is the mean energy of the middle 80% of its filled states, over all its element's atoms, and its marks are the means around their 10% and 90% points. Its count includes its share of the bonds, so a formally empty shell has one too.", "What a shell has below the lowest energy that is counted, as in the 2s bands of N, O and F, is left out, so its count can be short.", "Energies are from the valence-band top, and states are counted down to −12 eV. A shell may have gaps between its marks, so its centre is a mean and needn't be a level. Weight in a distant band can pull a mark far out, and the centre too.", "The shares of the highest filled and the lowest empty state are means over any states that are degenerate with them. Those within 0.3 eV can differ, since a flatter band nearby can outweigh that state.", "The rest of the states lies in shells that aren't named, such as most elements' outer s, or in no orbital, as between the atoms. Most metals' empty p shells aren't projected on, so their neighbours' counts and shares take in part of that weight.", "The remaining notes are on the crystal's structure and ground state.", "r²SCAN binds monovalent Cu in oxides too weakly against divalent Cu and the metal, by about 0.1 eV for each Cu atom in our test against measurement. So it makes Cu₂O unstable against CuO and Cu, though the real one is stable.", "Without a U, the gap in r²SCAN+rVV10 of a compound with moments on an open d shell can be several times too narrow.", "r²SCAN+rVV10 can choose the wrong magnetic order, or give one to a crystal that really has none."], "caution": "The crystal's structure or ground state is in some doubt; see the notes after the results.", "values": {"filled_shells": {"N 2p": {"electrons_per_atom": 3.9, "centre_eV": -7.42, "lower_mark_eV": -9.3, "upper_mark_eV": -3.7}, "H 1s": {"electrons_per_atom": 0.6, "centre_eV": -5.31, "lower_mark_eV": -9.7, "upper_mark_eV": -1.7}, "Cu 3d": {"electrons_per_atom": 9.2, "centre_eV": -1.5, "lower_mark_eV": -4.2, "upper_mark_eV": -0.2}, "C 2p": {"electrons_per_atom": 3.2, "centre_eV": -3.98, "lower_mark_eV": -8.5, "upper_mark_eV": -1.5}, "P 3p": {"electrons_per_atom": 1.3, "centre_eV": -5.81, "lower_mark_eV": -9.4, "upper_mark_eV": -2.9}, "O 2p": {"electrons_per_atom": 5.0, "centre_eV": -3.51, "lower_mark_eV": -7.7, "upper_mark_eV": -1.3}}, "shares_within_0.3_eV_of_the_valence_band_top_percent": {"Cu 3d": 56, "O 2p": 37, "P 3p": 1, "the rest": 5}, "shares_within_0.3_eV_of_the_conduction_band_bottom_percent": {"Cu 3d": 68, "O 2p": 23, "P 3p": 2, "the rest": 7}, "shares_of_the_highest_filled_state_percent": {"Cu 3d": 74, "O 2p": 21, "the rest": 5}, "shares_of_the_lowest_empty_state_percent": {"Cu 3d": 68, "O 2p": 23, "P 3p": 2, "the rest": 7}, "other_spins_edge_below_the_valence_band_top_eV": 0.1, "other_spins_edge_above_the_conduction_band_bottom_eV": 3.45, "top_and_bottom_have_opposite_spins": false}, "structure": {"cell": {"a": 5.522, "b": 9.95, "c": 10.487, "alpha": 67.74, "beta": 85.84, "gamma": 87.91}, "sites": [["N", "2i", 0.4609, 0.1561, 0.1745], ["H", "2i", 0.0094, 0.3607, 0.4876], ["H", "2i", 0.0088, 0.3554, 0.2607], ["H", "2i", 0.1847, 0.9205, 0.4772], ["H", "2i", 0.2306, 0.5172, 0.9501], ["H", "2i", 0.2314, 0.4898, 0.3974], ["H", "2i", 0.2659, 0.4215, 0.6505], ["H", "2i", 0.2621, 0.1654, 0.4574], ["H", "2i", 0.2821, 0.2364, 0.6748], ["H", "2i", 0.293, 0.4232, 0.1811], ["H", "2i", 0.3287, 0.8344, 0.2142], ["H", "2i", 0.4246, 0.7664, 0.8966], ["H", "2i", 0.4561, 0.8755, 0.733], ["H", "2i", 0.4628, 0.0655, 0.1478], ["H", "2i", 0.5032, 0.285, 0.3812], ["H", "2i", 0.4496, 0.1441, 0.8909], ["H", "2i", 0.523, 0.3537, 0.5824], ["Cu", "1a", 0, 0, 0], ["C", "2i", 0.1998, 0.3251, 0.2518], ["C", "2i", 0.2073, 0.2111, 0.1862], ["C", "2i", 0.206, 0.3763, 0.4672], ["C", "2i", 0.3048, 0.2786, 0.393], ["C", "2i", 0.3256, 0.3457, 0.6014], ["P", "2i", 0.0104, 0.0529, 0.2853], ["P", "2i", 0.1001, 0.2953, 0.0107], ["O", "2i", 0.0928, 0.9981, 0.8182], ["O", "2i", 0.151, 0.1884, 0.9399], ["O", "2i", 0.1589, 0.6573, 0.9752], ["O", "2i", 0.1824, 0.9032, 0.6284], ["O", "2i", 0.1868, 0.9327, 0.376], ["O", "2i", 0.2754, 0.4255, 0.9329], ["O", "2i", 0.3907, 0.8965, 0.1231]], "relaxed_in": "r²SCAN+rVV10", "starting_structure": "a measured one from the Crystallography Open Database"}, "ground_state": {"method": "r²SCAN+rVV10", "program": "our DFT code", "energy_above_hull_meV_per_atom": 82, "magnetic_order": "ferromagnetic", "kind_of_order_is_decided_in_this_method": false}, "notes_on_the_results": {"notes": ["The remaining notes are on the crystal's structure and ground state.", "The magnetic order is undecided, since the lowest states are too close to rank with confidence."]}, "run_times": {"this_property": ["Our DFT code, r²SCAN+rVV10 single point with density of states (63 atoms, 45 k-points, 360-point k-mesh for the density of states, spin-polarised): 9.3 min on 16 vCPUs (AMD EPYC)."]}}